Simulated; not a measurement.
{"material": "YPd2O4", "space_group": "I4_1/a (88)", "method": "Plane-wave PAW DFT in our DFT code, on a perfect, fully ordered crystal, which may really be disordered, or stable only at another pressure or temperature. The main method, r²SCAN, relaxed it at 0 K within its space group, and searched its primitive cell for a lower electronic or magnetic state. Its Fermi surface is in r²SCAN, PBEsol, LAK (the meta-GGA of Lebeda, Aschebrock and Kümmel), HSE06 and r²SCAN with spin–orbit coupling, all from that structure and any moments, with no further search. Spin–orbit coupling is left out unless it's named. The interpolated bands were cut into sheets at a row of energies, for a thermal mean at 295 K, and Chambers's formula was summed over the electrons' semiclassical orbits on them, without magnetic breakdown. Except in any section on phonons, the scattering isn't calculated. Every state is assumed to have either the same mean free path λ or the same relaxation time, whose size then cancels from the weak-field Hall coefficient. The Hall tensors for assumed scattering in r²SCAN, PBEsol, LAK, HSE06 and r²SCAN with spin–orbit coupling, at 295 and 0 K, and any bands' parts of them, come instead from further runs, in which our own code summed the weak-field limit of Chambers's formula over the sheets' triangles, with no orbits. Those sheets were cut at the usual accuracy. In r²SCAN, LAK and r²SCAN with spin–orbit coupling that sum took a denser row of energies, since its terms change sharply with energy.", "definitions": "The Hall tensor R is that of E = (R B) × J, and is negative for electrons. Its mean is a third of its trace. The Hall density is 1/|eR|, from that mean, and counts the carriers only for a single round pocket. ρλ is the resistivity times an equal path, and its mean is that of the mean conductivity. The Hall mobility is the size of the mean R over the mean resistivity, so in an anisotropic metal it mixes directions. It's left out where the anisotropy is extreme, or puts it above the mobility for every choice of axes. The ballistic conductance is per area of the named plane. x lies along a, y in the plane of a and b, and z at right angles to both.", "tests": "Our tests, as shares of a Hall tensor's largest component (or of 0.5e-10 m³/C, if that is more), for assumed scattering: in the main method, finer meshes and sheets moved about 4,000 metals' tensors at 0 K by a median 0.3%, about one in 100 by over 10%, and the worst by 56%. Our own sum over the triangles stands in for the orbits where the usual sheets failed, where ρλ differs over tenfold between directions, or where the tensors at 0 and 295 K lie very far apart. In PBEsol, VASP with BoltzTraP2 repeated 131 cells of up to 8 atoms within a median 2.5% for equal paths and 5% for equal times, though a tenth were over about 20% off, and the worst 73%. The finer settings moved the mean transverse magnetoresistance at 100 T nm by a median 0.3% of itself and up to 20%, where it's over 0.001%. HSE06's k-mesh is twice as coarse as the others', and neither it nor the phonons' meshes were tested.", "lab_check": "Our Hall coefficients missed their lab check, which was fixed beforehand for equal paths. In 15 nonmagnetic compounds at room temperature, two of them silicides and none an aluminide, the main method's differed from the measured ones by a median 59%, with one sign wrong, and 5 of 14 elements' signs were wrong too. For equal times the compounds' differed by 57%, with no sign wrong. With the phonons' own scattering they differed by 39%, with no sign wrong, in the 14 that gave a value. Most of the measurements are of films or were read off figures, and three doubtful ones were left out. Other studies of three of our worst misses, which we looked for only afterwards, differ from those used by up to tenfold and lie nearer to ours, so these figures may overstate our errors up to twofold.", "doubts": ["Some of these results are doubtful; see the notes after them."], "with_the_phonons'_scattering": "Its phonons weren't calculated, so its stability is unchecked too.", "Hall_coefficient_at_295_K_for_assumed_scattering_1e-10_m3_C": {"r²SCAN": {"equal_mean_free_paths": {"field along a": 5.02, "field along c": 0.414, "mean": 3.49}, "equal_relaxation_times": {"field along a": -4.64, "field along c": 0.505, "mean": -2.92}}, "PBEsol": {"equal_mean_free_paths": {"field along a": 6.09, "field along c": 1.5, "mean": 4.56}, "equal_relaxation_times": {"field along a": -4.26, "field along c": 0.239, "mean": -2.76}}, "LAK": {"equal_mean_free_paths": {"field along a": -0.046, "field along c": 0.024, "mean": -0.023}, "equal_relaxation_times": {"field along a": -3.41, "field along c": 0.668, "mean": -2.05}}, "HSE06": {"equal_mean_free_paths": {"field along a": -1.88, "field along c": 0.008, "mean": -1.25}, "equal_relaxation_times": {"field along a": -3.38, "field along c": 0.637, "mean": -2.04}}, "r²SCAN with spin–orbit coupling": {"equal_mean_free_paths": {"field along a": 3.01, "field along c": 0.332, "mean": 2.12}, "equal_relaxation_times": {"field along a": -5.45, "field along c": 0.782, "mean": -3.38}}}, "its_mean_for_equal_paths": {"sign": "The methods disagree on its sign.", "range_across_methods_1e-10_m3_C": 5.81, "as_percent_of_their_mean_size": 250.0, "equal_times_give_the_opposite_sign_in": ["r²SCAN", "PBEsol", "r²SCAN with spin–orbit coupling"]}, "from_that_mean": {"HSE06": {"sign": "as of electrons", "Hall_density_1e22_per_cm3": 5.0, "Hall_density_per_atom": 0.59}}, "by_band_in_r²SCAN_for_equal_paths": {"about": "The bands near the Fermi level, upwards in energy, but for those with next to no part. Two that a screw axis sticks together on a face of the zone count as one.", "bands": [{"percent_of_the_conductivity": 0.1, "part_of_the_mean_Hall_coefficient_1e-10_m3_C": 0.184}, {"percent_of_the_conductivity": 50.8, "part_of_the_mean_Hall_coefficient_1e-10_m3_C": 4.62}, {"percent_of_the_conductivity": 49.1, "part_of_the_mean_Hall_coefficient_1e-10_m3_C": -1.32}]}, "magnetoresistance": {"about": "The rise of the resistivity in a field, in % and to no finer than 0.001, for equal paths. It depends only on the field times the path. A mean is over fields and currents along x, y and z. These values have no lab check.", "transverse_mean": {"r²SCAN": {"100 T nm": 1.1, "1000 T nm": 30.0}, "PBEsol": {"100 T nm": 1.4, "1000 T nm": 38.0}, "LAK": {"100 T nm": 0.77, "1000 T nm": 22.0}, "HSE06": {"100 T nm": 0.65, "1000 T nm": 20.0}, "r²SCAN with spin–orbit coupling": {"100 T nm": 0.71, "1000 T nm": 27.0}}, "longitudinal_mean": {"r²SCAN": {"100 T nm": 0.67, "1000 T nm": 15.0}, "PBEsol": {"100 T nm": 0.8, "1000 T nm": 20.0}, "LAK": {"100 T nm": 0.56, "1000 T nm": 12.0}, "HSE06": {"100 T nm": 0.94, "1000 T nm": 21.0}, "r²SCAN with spin–orbit coupling": {"100 T nm": 0.54, "1000 T nm": 16.0}}, "in_r²SCAN_at_100_T_nm": {"field along x": {"current along x": 0.049, "current along y": 0.077, "current along z": 1.3}, "field along y": {"current along x": 0.077, "current along y": 0.049, "current along z": 1.3}, "field along z": {"current along x": 1.9, "current along y": 1.9, "current along z": 1.9}}}, "Fermi_surface": {"r²SCAN": {"rho_lambda_1e-16_ohm_m2": {"along a": 18.1, "along c": 932.0, "mean": 26.9}, "mean_speed_1e5_m_s": 4.18, "ballistic_conductance_1e15_S_m2": {"(001)": 0.0328, "(100)": 0.301, "(110)": 0.388, "(101)": 0.263, "(111)": 0.359}}, "PBEsol": {"rho_lambda_1e-16_ohm_m2": {"along a": 15.9, "along c": 276.0, "mean": 23.2}, "mean_speed_1e5_m_s": 3.31, "ballistic_conductance_1e15_S_m2": {"(001)": 0.062, "(100)": 0.354, "(110)": 0.44, "(101)": 0.31, "(111)": 0.409}}, "LAK": {"rho_lambda_1e-16_ohm_m2": {"along a": 18.7, "along c": 2510.0, "mean": 28.0}, "mean_speed_1e5_m_s": 4.4, "ballistic_conductance_1e15_S_m2": {"(001)": 0.0247, "(100)": 0.289, "(110)": 0.375, "(101)": 0.251, "(111)": 0.348}}, "HSE06": {"rho_lambda_1e-16_ohm_m2": {"along a": 18.9, "along c": 4340.0, "mean": 28.3}, "mean_speed_1e5_m_s": 6.37, "ballistic_conductance_1e15_S_m2": {"(001)": 0.0198, "(100)": 0.283, "(110)": 0.372, "(101)": 0.246, "(111)": 0.345}}, "r²SCAN with spin–orbit coupling": {"rho_lambda_1e-16_ohm_m2": {"along a": 19.0, "along c": 1240.0, "mean": 28.3}, "mean_speed_1e5_m_s": 3.98, "ballistic_conductance_1e15_S_m2": {"(001)": 0.0285, "(100)": 0.294, "(110)": 0.366, "(101)": 0.256, "(111)": 0.339}}}, "at_0_K": {"Hall_coefficient_1e-10_m3_C": {"r²SCAN": {"equal_mean_free_paths": {"field along a": -0.678, "field along c": 0.005, "mean": -0.45}, "equal_relaxation_times": {"field along a": -4.63, "field along c": 0.545, "mean": -2.9}}}, "largest_change_of_a_component_with_finer_meshes_and_sheets_in_r²SCAN": {"equal_mean_free_paths": {"1e-10_m3_C": 0.004, "percent_of_the_largest_component": 0.5}, "equal_relaxation_times": {"1e-10_m3_C": 0.016, "percent_of_the_largest_component": 0.3}}}, "copper_calculated_likewise": {"Hall_coefficient_at_295_K_1e-10_m3_C": {"with_the_phonons'_scattering": {"r²SCAN": -0.399, "PBEsol": -0.389, "RPBE": -0.477}, "equal_mean_free_paths": {"r²SCAN": -0.357, "PBEsol": -0.358, "LAK": -0.35, "HSE06": -0.375}, "equal_relaxation_times": {"r²SCAN": -0.452, "PBEsol": -0.453, "LAK": -0.444, "HSE06": -0.472}}, "transverse_magnetoresistance_at_100_T_nm_percent": {"r²SCAN": 0.027, "PBEsol": 0.027, "LAK": 0.027, "HSE06": 0.028}}, "structure_in_r²SCAN": {"conventional_cell": {"lengths_A": [5.7462, 5.7462, 10.004], "angles_deg": [90.0, 90.0, 90.0]}, "primitive_vectors_A": [[-2.8731, 2.8731, 5.002], [2.8731, -2.8731, 5.002], [2.8731, 2.8731, -5.002]], "fractional_sites": [["Y", 0.25, 0.75, 0.5], ["Y", 0.5, 0.5, 0.0], ["Pd", 0.375, 0.125, 0.25], ["Pd", 0.875, 0.125, 0.75], ["Pd", 0.875, 0.125, 0.25], ["Pd", 0.875, 0.625, 0.75], ["O", 0.2574, 0.1037, 0.4654], ["O", 0.6383, 0.792, 0.5346], ["O", 0.8537, 0.8883, 0.3463], ["O", 0.542, 0.5074, 0.6537], ["O", 0.4926, 0.1463, 0.0346], ["O", 0.1117, 0.458, 0.9654], ["O", 0.8963, 0.3617, 0.1537], ["O", 0.208, 0.7426, 0.8463]]}, "notes_on_the_results": {"doubts": ["In HSE06 the program warned of a possible lower state, with a gap or unpaired spins, though true metals can get that warning too. None was searched for.", "The mean Hall coefficient's sign depends on the scattering: r²SCAN's for equal paths is the opposite of that for equal times, and so may be wrong.", "In r²SCAN its ρλ differs 51-fold between directions, so a polycrystal's Hall coefficient can lie far from this mean.", "In r²SCAN, LAK, HSE06 and r²SCAN with spin–orbit coupling it conducts so poorly in some direction that the Hall components with the current or the Hall voltage along it, and so their mean, may be numerically unsure.", "In PBEsol the Hall tensor's terms change sharply with energy, which our row of energies may not resolve, so at 295 K it may be 10% off or more."]}, "run_times": ["relaxation of the crystal in our DFT code, with no result as it ran out of memory: 563 s on 32 vCPUs (AMD EPYC).", "r²SCAN relaxation of the crystal, with a search for lower electronic states, in our DFT code (14 atoms): 165 s on one H100.", "r²SCAN Fermi sheets at 295 K, with their orbits in a magnetic field, in our DFT code (14 atoms): 407 s on 16 vCPUs (Intel Xeon).", "r²SCAN Fermi sheets at 0 K, with their orbits in a magnetic field, in our DFT code, 2 runs (14 atoms): 128 to 178 s each on 16 vCPUs (Intel Xeon).", "PBEsol Fermi sheets at 295 K, with their orbits in a magnetic field, in our DFT code (14 atoms): 236 s on 16 vCPUs (AMD EPYC).", "LAK Fermi sheets at 295 K, with their orbits in a magnetic field, in our DFT code (14 atoms): 89 s on 16 vCPUs (AMD EPYC).", "HSE06 Fermi sheets at 295 K, with their orbits in a magnetic field, in our DFT code (14 atoms): 514 s on 16 vCPUs (Intel Xeon).", "r²SCAN with spin–orbit coupling Fermi sheets at 295 K, with their orbits in a magnetic field, in our DFT code (14 atoms): 556 s on 16 vCPUs (Intel Xeon).", "r²SCAN Fermi sheets at 295 K, for the sum over their triangles, in our DFT code, 2 runs (14 atoms): 225 to 549 s each on 16 vCPUs (Intel Xeon).", "PBEsol Fermi sheets at 295 K, for the sum over their triangles, in our DFT code (14 atoms): 260 s on 16 vCPUs (AMD EPYC).", "LAK Fermi sheets at 295 K, for the sum over their triangles, in our DFT code, 2 runs (14 atoms): 151 to 575 s each on 16 vCPUs (AMD EPYC, Intel Xeon).", "HSE06 Fermi sheets at 295 K, for the sum over their triangles, in our DFT code (14 atoms): 763 s on 16 vCPUs (AMD EPYC).", "r²SCAN with spin–orbit coupling Fermi sheets at 295 K, for the sum over their triangles, in our DFT code, in which at least one calculation stopped for want of memory, 2 runs (14 atoms): 251 to 726 s each on 16 vCPUs (AMD EPYC, Intel Xeon).", "r²SCAN with spin–orbit coupling Fermi sheets at 295 K, for the sum over their triangles, in our DFT code, 2 runs (14 atoms): 347 to 2,046 s each on 32 vCPUs (AMD EPYC, Intel Xeon).", "r²SCAN Fermi sheets at 0 K, for the sum over their triangles, in our DFT code (14 atoms): 132 s on 16 vCPUs (AMD EPYC)."]}